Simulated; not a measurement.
{"formula": "RuIr3O8", "space_group": "Immm", "property": "vacancy", "of": {"defect": "Ru vacancy", "charge": 0}, "method": {"name": "r²SCAN supercell, relaxed in a fixed cell", "program": "dft", "known_error": "In 25 pure metals the vacancy's energy was 0.3 eV from the measured one on average and up to 1.1 eV off; no alloy or metallic compound was checked, and of magnetic compounds only two oxides, whose O vacancies were 0.3 and 0.9 eV too high."}, "notes": ["It is in a ferromagnetic supercell of 96 atoms that repeats every 11.0 Å.", "In the compound the chemical potential of Ru is at most its element's, and wherever it is lower, the vacancy costs less by as much.", "The values leave out spin–orbit coupling.", "The remaining notes are on the crystal's structure and ground state.", "Without a U, r²SCAN can turn an insulating oxide or halide with moments into a metal.", "The magnetic orders were compared without spin–orbit coupling, which is strong on Ru, and can change which is lowest.", "r²SCAN can give a metal moments that are too large, or that the real one lacks, and can choose the wrong order."], "caution": "Some of these results are doubtful; see the notes after them.", "values": {"formation_energy_with_its_atom_put_in_its_element_eV": 4.76, "the_same_with_no_atom_moved_eV": 5.61, "element_as": "hcp Ru (space group P6_3/mmc)", "change_of_net_moment_muB": null}, "structure": {"cell": {"a": 6.301, "b": 6.342, "c": 6.346}, "sites": [["Ru", "2a", 0, 0, 0], ["Ir", "2b", 0, 0.5, 0.5], ["Ir", "4f", 0.2509, 0.5, 0], ["O", "4i", 0, 0, 0.3077], ["O", "4j", 0.5, 0, 0.3081], ["O", "8n", 0.2493, 0.1918, 0]], "relaxed_in": "r²SCAN", "starting_structure": "an ordered model of a disordered alloy, made by putting other elements into a structure from the Materials Project or the Crystallography Open Database and relaxing it with the learned potential PET-OMat"}, "ground_state": {"method": "r²SCAN", "program": "dft", "energy_above_hull_meV_per_atom": 0, "magnetic_order": "ferromagnetic"}, "notes_on_the_results": {"notes": ["Relaxing moves the nearest atoms: 6 O by 0.08 Å outwards on average.", "It changes the crystal's net moment by −2.75 μB. The supercell loses most of its net moment, so a lone defect's effect on the moment may be very different.", "A learned potential (PET-OMat) gave DFT its first guess, and found no other low minimum by pushing the atoms around this vacancy."]}, "run_times": {"this_property": ["The learned potential PET-OMat, relaxations of a supercell with a vacancy (95 atoms, 1 defect position): 60 s on 16 vCPUs (AMD EPYC).", "r²SCAN relaxation in a fixed cell, 2 runs (3×3×3 k-mesh, spin-polarised): 1.9 min (96 atoms, 4 steps) and 2.1 min (95 atoms, 5 steps) on 16 vCPUs (AMD EPYC).", "r²SCAN single point, 3 runs (spin-polarised): from 22 s (12 atoms, 1,536 k-points) to 7.1 min (95 atoms, 192 k-points) on 16 vCPUs (AMD EPYC), summing to 8.9 min.", "r²SCAN single point (12 atoms, 6×6×6 k-mesh, spin-polarised): 34 s on 4 vCPUs (Intel Xeon).", "Together these used 3.7 vCPU-hours.", "Its runs, timed or not, include those on the perfect crystal, but not any shared ones behind its element's energy."]}}